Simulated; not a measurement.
{"pair": "Y–Zr", "atomic_numbers": [39, 40], "series": ["Short-range repulsion between Y and another atom", "Short-range repulsion between Zr and another atom"], "about": "The energy of two neutral atoms as they're pushed together, over that of the separate atoms in the same method. It sets how an ion scatters and slows in plasma etching, sputtering and implantation. Each value is that of the lowest electronic state found with the nuclei at rest. A real collision can be too fast to stay in that state, and can eject electrons, and in a solid the neighbours change the last few eV.", "method": "All-electron calculations in PySCF, spin-unrestricted, with scalar relativity (spin-free X2C), Gaussian nuclei, density fitting and no spin–orbit coupling. The basis is Dyall's uncontracted all-electron triple-zeta one, to which we added even-tempered diffuse functions, and d and f functions in its gaps. It has no counterpoise correction. Of the functionals, r²SCAN is the main one, and only ωB97M-V has a term for dispersion.", "search": "At each distance r²SCAN searched the spins and the numbers of filled σ, π, δ and φ orbitals, in the like double-zeta basis, with real orbitals and the symmetry C2v. It moved one electron at a time, tried the neighbouring distances' configurations and orbitals, and tried opposite spins on the two atoms. The other methods ranked up to twelve of its configurations within 2 eV of its lowest, in that basis. Its own lowest few and each of theirs were then run in the triple-zeta basis, where each method gives its lowest. They all start from r²SCAN's orbitals, so they can miss a state that it puts higher or lacks, as where Hartree–Fock would part the two spins further, or slide into another of the same symmetry. No solution's stability was tested, so one may be a saddle point, and too high. For each free atom, up to eight within 2 eV were run in every method. A d-block atom was also run from every high-spin filling of its s and d orbitals, and of their hybrids. Under about 100 eV, Hartree–Fock then made a like search of its own for the pair, and gives the lower of its two results. MP2 and CCSD(T) weren't run on that search's states.", "correlated_methods": "CCSD(T) is unrestricted MP2 in the triple-zeta basis, plus the difference between CCSD(T) and MP2 in the double-zeta one, without its highest empty orbitals. For the pair it's the lowest over the configurations that are lowest in r²SCAN, ωB97M-V or MP2. A run with an amplitude over 0.6 has broken down, and isn't counted, for the pair or for an atom. CCSD(T) also needs the same Hartree–Fock determinant in both bases. So under 100 eV it isn't given where a jump in the difference between their MP2 correlation energies suggests otherwise, as at about 0.2% of points. MP2 and CCSD(T) correlate the outer 23 of the 79 electrons, and are given only at distances where a gap still lies between those and the rest. In MP2 tests of four heavy pairs that freeze shallow shells, that raised the repulsion by up to 4% at 20 to 110 eV, and by up to 16% at a few eV.", "formulas": "ZBL, Kr–C and Molière aren't calculations of this pair. They're the general screened Coulomb formulas that simulators of sputtering and implantation use, with the last two on Firsov's screening length, as in SDTrimSP's manual (Mutzke et al., report IPP 2019-02).", "numerical_checks": "A sample of 89 pairs was searched again, about twice as widely. Atoms with open d shells are the hardest to search, and there is one such atom in 39 of those pairs, and two in 14. Of the sample's 1845 distances, the second search was over 0.05 eV lower at 5 (at worst by 0.08 eV, for Mg–La at 2.2 Å, or 4% of its energy of 2.11 eV), and the first at 4 (at worst by 0.12 eV, for Br–Zr at 2 Å, or 7.1% of its energy of -1.67 eV). At 24 test geometries of 12 pairs, a much finer grid, exact integrals on the same density, and dropping fewer nearly dependent functions each moved r²SCAN's repulsion by at most 0.004 eV, and at most 0.7%.", "lab_check": "This sort of pair hasn't been checked against measurements, which we have only for pairs of noble gases. Pairs of noble gases missed our check against 26 curves of 14 pairs, which were fitted to the scattering of fast beams between 1954 and 1974, and mostly come from one review (Leonas, Sov. Phys. Usp. 15, 266 (1973)). At the middles of those curves, from 0.4 to 78 eV, r²SCAN's closest approach is off by a mean 5.4% (the mark was 5%, the signed mean is +3.7% and the worst 13%), CCSD(T)'s by 5.4% and the ZBL formula's by 9.7%. In its changes between pairs, of a mean 0.61 Å, r²SCAN is off by 21% (the mark was a third), with the right sign in 219 of the 222 over 0.1 Å.", "doubts": ["CCSD(T) puts the free Zr atom's configuration that is lowest in r²SCAN 0.7 eV over another. So the two methods' curves end in unlike atoms, and r²SCAN's last few eV are less sure, as are the formulas' errors against them.", "Some of these results are doubtful; see the notes after them."], "free_atoms_in_r²SCAN": {"Y": {"spin": 1, "highest_filled_level_eV": -3.2}, "Zr": {"spin": 4, "highest_filled_level_eV": -3.19, "spin_in_other_methods": {"LDA": 2, "ωB97M-V": 2, "Hartree–Fock": 2, "MP2": 2, "CCSD(T)": 2}}}, "energies_eV": [{"distance_Å": 0.3, "r²SCAN": 9657.9, "LDA": 9633.0, "PBE0": 9651.9, "ωB97M-V": 9658.2, "Hartree–Fock": 9673.3, "MP2": 9667.2, "CCSD(T)": 9669.1, "ZBL": 9761.6, "Kr–C": 9408.5, "Molière": 9923.5}, {"distance_Å": 0.35, "r²SCAN": 6461.2, "LDA": 6441.3, "PBE0": 6456.6, "ωB97M-V": 6461.8, "Hartree–Fock": 6473.2, "ZBL": 6554.2, "Kr–C": 6320.3, "Molière": 6965.2}, {"distance_Å": 0.4, "r²SCAN": 4556.0, "LDA": 4539.5, "PBE0": 4552.4, "ωB97M-V": 4556.8, "Hartree–Fock": 4566.5, "ZBL": 4553.8, "Kr–C": 4382.7, "Molière": 5043.3}, {"distance_Å": 0.45, "r²SCAN": 3297.8, "LDA": 3284.3, "PBE0": 3295.7, "ωB97M-V": 3298.8, "Hartree–Fock": 3310.8, "ZBL": 3251.9, "Kr–C": 3117.9, "Molière": 3733.6}, {"distance_Å": 0.5, "r²SCAN": 2353.6, "LDA": 2343.0, "PBE0": 2351.7, "ωB97M-V": 2354.1, "Hartree–Fock": 2361.3, "MP2": 2355.7, "CCSD(T)": 2357.4, "ZBL": 2374.6, "Kr–C": 2265.7, "Molière": 2809.7}, {"distance_Å": 0.6, "r²SCAN": 1288.3, "LDA": 1280.4, "PBE0": 1287.3, "ωB97M-V": 1289.0, "Hartree–Fock": 1295.0, "MP2": 1289.3, "CCSD(T)": 1291.1, "ZBL": 1334.1, "Kr–C": 1259.1, "Molière": 1647.0}, {"distance_Å": 0.7, "r²SCAN": 771.9, "LDA": 765.6, "PBE0": 771.3, "ωB97M-V": 772.7, "Hartree–Fock": 778.7, "MP2": 773.1, "CCSD(T)": 774.9, "ZBL": 789.9, "Kr–C": 737.6, "Molière": 996.7}, {"distance_Å": 0.8, "r²SCAN": 486.4, "LDA": 481.0, "PBE0": 485.9, "ωB97M-V": 487.1, "Hartree–Fock": 493.1, "MP2": 487.8, "CCSD(T)": 489.5, "ZBL": 486.2, "Kr–C": 449.2, "Molière": 616.5}, {"distance_Å": 0.9, "r²SCAN": 311.9, "LDA": 307.0, "PBE0": 311.4, "ωB97M-V": 312.5, "Hartree–Fock": 318.7, "MP2": 312.8, "CCSD(T)": 314.8, "ZBL": 308.5, "Kr–C": 281.6, "Molière": 387.5}, {"distance_Å": 1.0, "r²SCAN": 201.0, "LDA": 196.7, "PBE0": 200.7, "ωB97M-V": 202.3, "Hartree–Fock": 208.6, "MP2": 201.4, "CCSD(T)": 203.7, "ZBL": 200.8, "Kr–C": 180.4, "Molière": 246.7}, {"distance_Å": 1.1, "r²SCAN": 130.8, "LDA": 126.9, "PBE0": 130.4, "ωB97M-V": 131.7, "Hartree–Fock": 137.6, "MP2": 130.8, "CCSD(T)": 132.9, "ZBL": 133.5, "Kr–C": 117.4, "Molière": 158.6}, {"distance_Å": 1.2, "r²SCAN": 84.57, "LDA": 81.56, "PBE0": 84.33, "ωB97M-V": 85.61, "Hartree–Fock": 90.62, "MP2": 84.71, "CCSD(T)": 86.57, "ZBL": 90.54, "Kr–C": 77.44, "Molière": 102.9}, {"distance_Å": 1.3, "r²SCAN": 54.94, "LDA": 52.28, "PBE0": 54.72, "ωB97M-V": 55.81, "Hartree–Fock": 60.57, "MP2": 54.86, "CCSD(T)": 56.68, "ZBL": 62.48, "Kr–C": 51.57, "Molière": 67.17}, {"distance_Å": 1.4, "r²SCAN": 35.53, "LDA": 32.78, "PBE0": 35.07, "ωB97M-V": 36.05, "Hartree–Fock": 40.6, "MP2": 35.06, "CCSD(T)": 36.84, "ZBL": 43.8, "Kr–C": 34.61, "Molière": 44.12}, {"distance_Å": 1.5, "r²SCAN": 22.48, "LDA": 19.91, "PBE0": 22.04, "ωB97M-V": 22.99, "Hartree–Fock": 27.28, "MP2": 21.88, "CCSD(T)": 23.61, "ZBL": 31.17, "Kr–C": 23.38, "Molière": 29.13}, {"distance_Å": 1.6, "r²SCAN": 13.82, "LDA": 11.28, "PBE0": 13.35, "ωB97M-V": 14.14, "Hartree–Fock": 18.24, "MP2": 13.07, "CCSD(T)": 14.67, "ZBL": 22.47, "Kr–C": 15.88, "Molière": 19.32}, {"distance_Å": 1.8, "r²SCAN": 4.088, "LDA": 1.857, "PBE0": 3.699, "ωB97M-V": 4.422, "Hartree–Fock": 8.199, "MP2": 3.367, "CCSD(T)": 4.632, "ZBL": 12.11, "Kr–C": 7.416, "Molière": 8.593}, {"distance_Å": 2.0, "r²SCAN": 0.269, "LDA": -1.673, "PBE0": 0.016, "ωB97M-V": 0.7, "Hartree–Fock": 3.624, "MP2": -0.515, "CCSD(T)": 0.608, "ZBL": 6.783, "Kr–C": 3.511, "Molière": 3.87}, {"distance_Å": 2.2, "r²SCAN": -1.185, "LDA": -3.007, "PBE0": -1.424, "ωB97M-V": -0.691, "Hartree–Fock": 1.53, "MP2": -1.547, "CCSD(T)": -1.028, "ZBL": 3.92, "Kr–C": 1.68, "Molière": 1.761}, {"distance_Å": 2.4, "r²SCAN": -1.63, "LDA": -3.211, "PBE0": -1.689, "ωB97M-V": -0.92, "Hartree–Fock": 0.429, "MP2": -0.984, "CCSD(T)": -1.093, "ZBL": 2.32, "Kr–C": 0.811, "Molière": 0.808}], "closest_approach": {"about": "The turning point of a head-on collision with that energy in the centre-of-mass frame, by interpolating each method's energies.", "values": [{"energy_eV": 1, "distance_Å": {"r²SCAN": 1.943, "LDA": 1.834, "PBE0": 1.925, "ωB97M-V": 1.974, "Hartree–Fock": 2.276, "MP2": 1.893, "CCSD(T)": 1.97, "ZBL": 2.736, "Kr–C": 2.342, "Molière": 2.345}, "formulas'_errors_in_%_of_r²SCAN's_distance": {"ZBL": 40.8, "Kr–C": 20.5, "Molière": 20.7}, "of_the_methods_but_Hartree–Fock": {"spread_in_%_of_r²SCAN's_distance": 7.2, "against_ZBL": "all stop the atoms closer together"}}, {"energy_eV": 3, "distance_Å": {"r²SCAN": 1.841, "LDA": 1.762, "PBE0": 1.826, "ωB97M-V": 1.856, "Hartree–Fock": 2.046, "MP2": 1.813, "CCSD(T)": 1.861, "ZBL": 2.301, "Kr–C": 2.042, "Molière": 2.064}, "formulas'_errors_in_%_of_r²SCAN's_distance": {"ZBL": 25.0, "Kr–C": 11.0, "Molière": 12.1}, "of_the_methods_but_Hartree–Fock": {"spread_in_%_of_r²SCAN's_distance": 5.4, "against_ZBL": "all stop the atoms closer together"}}, {"energy_eV": 10, "distance_Å": {"r²SCAN": 1.659, "LDA": 1.619, "PBE0": 1.651, "ωB97M-V": 1.664, "Hartree–Fock": 1.75, "MP2": 1.646, "CCSD(T)": 1.672, "ZBL": 1.865, "Kr–C": 1.721, "Molière": 1.762}, "formulas'_errors_in_%_of_r²SCAN's_distance": {"ZBL": 12.4, "Kr–C": 3.7, "Molière": 6.2}, "of_the_methods_but_Hartree–Fock": {"spread_in_%_of_r²SCAN's_distance": 3.2, "against_ZBL": "all stop the atoms closer together"}}, {"energy_eV": 30, "distance_Å": {"r²SCAN": 1.438, "LDA": 1.418, "PBE0": 1.434, "ωB97M-V": 1.441, "Hartree–Fock": 1.476, "MP2": 1.434, "CCSD(T)": 1.447, "ZBL": 1.511, "Kr–C": 1.436, "Molière": 1.493}, "formulas'_errors_in_%_of_r²SCAN's_distance": {"ZBL": 5.1, "Kr–C": -0.1, "Molière": 3.8}, "of_the_methods_but_Hartree–Fock": {"spread_in_%_of_r²SCAN's_distance": 2.0, "against_ZBL": "all stop the atoms closer together"}}, {"energy_eV": 100, "distance_Å": {"r²SCAN": 1.162, "LDA": 1.154, "PBE0": 1.161, "ωB97M-V": 1.164, "Hartree–Fock": 1.176, "MP2": 1.162, "CCSD(T)": 1.166, "ZBL": 1.174, "Kr–C": 1.138, "Molière": 1.207}, "formulas'_errors_in_%_of_r²SCAN's_distance": {"ZBL": 1.1, "Kr–C": -2.0, "Molière": 3.9}, "of_the_methods_but_Hartree–Fock": {"spread_in_%_of_r²SCAN's_distance": 1.1, "against_ZBL": "all stop the atoms closer together"}}, {"energy_eV": 300, "distance_Å": {"r²SCAN": 0.909, "LDA": 0.905, "PBE0": 0.908, "ωB97M-V": 0.909, "Hartree–Fock": 0.914, "MP2": 0.909, "CCSD(T)": 0.911, "ZBL": 0.906, "Kr–C": 0.886, "Molière": 0.956}, "formulas'_errors_in_%_of_r²SCAN's_distance": {"ZBL": -0.3, "Kr–C": -2.5, "Molière": 5.2}, "of_the_methods_but_Hartree–Fock": {"spread_in_%_of_r²SCAN's_distance": 0.6, "against_ZBL": "they disagree on the sign"}}, {"energy_eV": 1000, "distance_Å": {"r²SCAN": 0.648, "LDA": 0.646, "PBE0": 0.648, "ωB97M-V": 0.648, "Hartree–Fock": 0.649, "MP2": 0.648, "CCSD(T)": 0.648, "ZBL": 0.654, "Kr–C": 0.642, "Molière": 0.699}, "formulas'_errors_in_%_of_r²SCAN's_distance": {"ZBL": 0.9, "Kr–C": -0.9, "Molière": 8.0}, "of_the_methods_but_Hartree–Fock": {"spread_in_%_of_r²SCAN's_distance": 0.3, "against_ZBL": "all stop the atoms closer together"}}, {"energy_eV": 3000, "distance_Å": {"r²SCAN": 0.4641, "LDA": 0.4635, "PBE0": 0.464, "ωB97M-V": 0.4641, "Hartree–Fock": 0.4647, "ZBL": 0.4625, "Kr–C": 0.4559, "Molière": 0.4883}, "formulas'_errors_in_%_of_r²SCAN's_distance": {"ZBL": -0.3, "Kr–C": -1.8, "Molière": 5.2}, "of_the_methods_but_Hartree–Fock": {"spread_in_%_of_r²SCAN's_distance": 0.1, "against_ZBL": "all stop the atoms farther apart"}}]}, "momentum_transfer_cross_section": {"about": "The classical scattering integral of 1 − cos θ over the impact area, at that energy in the centre-of-mass frame, by our own quadrature. A calculated curve counts only where it's positive, so the pair's attraction is left out. The nuclear stopping is the energy that the moving atom loses to one at rest, integrated over the impact area, and so is that area times half its loss in a head-on collision. It's for the elements' mean masses, and leaves out electronic stopping.", "values": [{"energy_eV": 100, "area_Å²": {"r²SCAN": 4.89, "LDA": 4.82, "PBE0": 4.88, "ωB97M-V": 4.91, "Hartree–Fock": 5.01, "MP2": 4.89, "CCSD(T)": 4.93, "ZBL": 5.04, "Kr–C": 4.7, "Molière": 5.2}, "formulas'_errors_in_%_of_r²SCAN's_area": {"ZBL": 3.1, "Kr–C": -3.9, "Molière": 6.5}, "nuclear_stopping": {"Y on Zr": {"energy_in_the_laboratory_eV": 197, "eV_Å²": {"r²SCAN": 482.0, "ZBL": 497.0}}, "Zr on Y": {"energy_in_the_laboratory_eV": 203, "eV_Å²": {"r²SCAN": 495.0, "ZBL": 510.0}}}}, {"energy_eV": 300, "area_Å²": {"r²SCAN": 3.1, "LDA": 3.07, "PBE0": 3.1, "ωB97M-V": 3.11, "Hartree–Fock": 3.14, "MP2": 3.11, "CCSD(T)": 3.12, "ZBL": 3.07, "Kr–C": 2.93, "Molière": 3.37}, "formulas'_errors_in_%_of_r²SCAN's_area": {"ZBL": -0.8, "Kr–C": -5.4, "Molière": 8.7}, "nuclear_stopping": {"Y on Zr": {"energy_in_the_laboratory_eV": 592, "eV_Å²": {"r²SCAN": 918.0, "ZBL": 911.0}}, "Zr on Y": {"energy_in_the_laboratory_eV": 608, "eV_Å²": {"r²SCAN": 942.0, "ZBL": 934.0}}}}, {"energy_eV": 1000, "area_Å²": {"r²SCAN": 1.66, "LDA": 1.65, "PBE0": 1.66, "ωB97M-V": 1.66, "Hartree–Fock": 1.67, "MP2": 1.66, "CCSD(T)": 1.66, "ZBL": 1.66, "Kr–C": 1.6, "Molière": 1.89}, "formulas'_errors_in_%_of_r²SCAN's_area": {"ZBL": 0.1, "Kr–C": -3.6, "Molière": 14.1}, "nuclear_stopping": {"Y on Zr": {"energy_in_the_laboratory_eV": 1975, "eV_Å²": {"r²SCAN": 1640.0, "ZBL": 1640.0}}, "Zr on Y": {"energy_in_the_laboratory_eV": 2026, "eV_Å²": {"r²SCAN": 1680.0, "ZBL": 1680.0}}}}, {"energy_eV": 3000, "area_Å²": {"r²SCAN": 0.859, "LDA": 0.856, "PBE0": 0.858, "ωB97M-V": 0.859, "Hartree–Fock": 0.86, "ZBL": 0.867, "Kr–C": 0.84, "Molière": 0.986}, "formulas'_errors_in_%_of_r²SCAN's_area": {"ZBL": 1.0, "Kr–C": -2.2, "Molière": 14.8}, "nuclear_stopping": {"Y on Zr": {"energy_in_the_laboratory_eV": 5924, "eV_Å²": {"r²SCAN": 2540.0, "ZBL": 2570.0}}, "Zr on Y": {"energy_in_the_laboratory_eV": 6078, "eV_Å²": {"r²SCAN": 2610.0, "ZBL": 2630.0}}}}]}, "electronic_states": {"about": "In r²SCAN. The screening is the energy as a share of the bare nuclei's repulsion. The spin is the excess of electrons with one spin over those with the other, or 2S. Where S² is well over S(S + 1), the determinant mixes several spin states, and its spin needn't be the true ground state's. Other methods' spins are given where their lowest configuration's differs. A dipole is positive if the second atom's end is. The next configuration's energy is over the lowest's, and is given only where one that was run lies within 1 eV. It has to differ in its numbers of σ, π, δ or φ electrons, or of doubly filled orbitals.", "values": [{"distance_Å": 0.3, "screening": 0.129, "electrons": "30 σ, 36 π, 12 δ, 1 φ", "spin": 1, "S²": 0.75, "highest_filled_level_eV": -4.25, "dipole_D": -0.41, "starts_tried": 11}, {"distance_Å": 0.35, "screening": 0.101, "electrons": "30 σ, 36 π, 12 δ, 1 φ", "spin": 1, "S²": 0.75, "highest_filled_level_eV": -1.02, "dipole_D": -0.53, "starts_tried": 11}, {"distance_Å": 0.4, "screening": 0.0811, "electrons": "31 σ, 36 π, 12 δ", "spin": 1, "S²": 0.75, "highest_filled_level_eV": -2.86, "dipole_D": 0.76, "starts_tried": 8}, {"distance_Å": 0.45, "screening": 0.0661, "electrons": "31 σ, 36 π, 12 δ", "spin": 1, "S²": 0.76, "highest_filled_level_eV": -5.07, "dipole_D": 0.0, "starts_tried": 7}, {"distance_Å": 0.5, "screening": 0.0524, "electrons": "31 σ, 36 π, 12 δ", "spin": 1, "S²": 0.76, "highest_filled_level_eV": -5.49, "dipole_D": -0.12, "next_configuration_eV": 0.76, "starts_tried": 6}, {"distance_Å": 0.6, "screening": 0.0344, "electrons": "32 σ, 35 π, 12 δ", "spin": 1, "S²": 0.76, "highest_filled_level_eV": -4.92, "dipole_D": -0.32, "next_configuration_eV": 0.7, "starts_tried": 10}, {"distance_Å": 0.7, "screening": 0.0241, "electrons": "32 σ, 35 π, 12 δ", "spin": 1, "S²": 0.76, "highest_filled_level_eV": -4.97, "dipole_D": -0.38, "next_configuration_eV": 0.34, "starts_tried": 12}, {"distance_Å": 0.8, "screening": 0.0173, "electrons": "31 σ, 36 π, 12 δ", "spin": 1, "S²": 0.77, "highest_filled_level_eV": -4.88, "dipole_D": -0.09, "next_configuration_eV": 0.35, "starts_tried": 12}, {"distance_Å": 0.9, "screening": 0.0125, "electrons": "32 σ, 35 π, 12 δ", "spin": 1, "S²": 0.75, "highest_filled_level_eV": -4.91, "dipole_D": -0.09, "next_configuration_eV": 0.01, "starts_tried": 14}, {"distance_Å": 1.0, "screening": 0.00895, "electrons": "33 σ, 34 π, 12 δ", "spin": 3, "S²": 3.76, "highest_filled_level_eV": -4.91, "dipole_D": -0.16, "next_configuration_eV": 0.6, "starts_tried": 22}, {"distance_Å": 1.1, "screening": 0.0064, "electrons": "34 σ, 33 π, 12 δ", "spin": 1, "S²": 0.76, "highest_filled_level_eV": -4.5, "dipole_D": -0.1, "spin_in_other_methods": {"Hartree–Fock": 3}, "next_configuration_eV": 0.16, "starts_tried": 19}, {"distance_Å": 1.2, "screening": 0.00452, "electrons": "34 σ, 34 π, 11 δ", "spin": 3, "S²": 3.76, "highest_filled_level_eV": -4.17, "dipole_D": 0.01, "next_configuration_eV": 0.9, "starts_tried": 17}, {"distance_Å": 1.3, "screening": 0.00318, "electrons": "34 σ, 34 π, 11 δ", "spin": 3, "S²": 3.76, "highest_filled_level_eV": -3.25, "dipole_D": -0.04, "next_configuration_eV": 0.33, "starts_tried": 22}, {"distance_Å": 1.4, "screening": 0.00221, "electrons": "34 σ, 35 π, 10 δ", "spin": 3, "S²": 3.76, "highest_filled_level_eV": -3.02, "dipole_D": -0.13, "next_configuration_eV": 0.1, "starts_tried": 20}, {"distance_Å": 1.5, "screening": 0.0015, "electrons": "34 σ, 35 π, 10 δ", "spin": 3, "S²": 3.76, "highest_filled_level_eV": -2.83, "dipole_D": -0.28, "next_configuration_eV": 0.33, "starts_tried": 18}, {"distance_Å": 1.6, "screening": 0.000984, "electrons": "34 σ, 35 π, 10 δ", "spin": 3, "S²": 3.77, "highest_filled_level_eV": -2.73, "dipole_D": -0.45, "spin_in_other_methods": {"LDA": 1, "PBE0": 1, "ωB97M-V": 1, "Hartree–Fock": 5, "MP2": 1, "CCSD(T)": 1}, "next_configuration_eV": 0.03, "starts_tried": 20}, {"distance_Å": 1.8, "screening": 0.000328, "electrons": "34 σ, 36 π, 9 δ", "spin": 1, "S²": 0.76, "highest_filled_level_eV": -2.62, "dipole_D": -0.86, "next_configuration_eV": 0.39, "starts_tried": 17}, {"distance_Å": 2.0, "screening": 2.39e-05, "electrons": "34 σ, 36 π, 9 δ", "spin": 1, "S²": 0.79, "highest_filled_level_eV": -2.6, "dipole_D": -1.07, "spin_in_other_methods": {"Hartree–Fock": 7}, "next_configuration_eV": 0.1, "starts_tried": 20}, {"distance_Å": 2.2, "screening": -0.000116, "electrons": "35 σ, 36 π, 8 δ", "spin": 1, "S²": 0.76, "highest_filled_level_eV": -3.2, "dipole_D": -1.4, "spin_in_other_methods": {"Hartree–Fock": 7}, "next_configuration_eV": 0.1, "starts_tried": 22}, {"distance_Å": 2.4, "screening": -0.000174, "electrons": "35 σ, 34 π, 10 δ", "spin": 5, "S²": 9.15, "highest_filled_level_eV": -3.04, "dipole_D": 1.0, "spin_in_other_methods": {"LDA": 1, "PBE0": 1, "ωB97M-V": 1, "CCSD(T)": 1}, "next_configuration_eV": 0.01, "starts_tried": 24}]}, "convergence_with_the_basis": [{"distance_Å": 0.45, "r²SCAN_eV": {"double_zeta": 3313.2, "triple_zeta": 3297.8, "quadruple_zeta": 3294.1}, "triple_over_quadruple_in_%": 0.1}, {"distance_Å": 0.9, "r²SCAN_eV": {"double_zeta": 312.5, "triple_zeta": 311.9, "quadruple_zeta": 310.7}, "triple_over_quadruple_in_%": 0.4}, {"distance_Å": 1.4, "r²SCAN_eV": {"double_zeta": 35.51, "triple_zeta": 35.53, "quadruple_zeta": 35.26}, "triple_over_quadruple_in_%": 0.8}, {"distance_Å": 1.8, "r²SCAN_eV": {"double_zeta": 4.082, "triple_zeta": 4.088, "quadruple_zeta": 4.037}, "triple_over_quadruple_in_%": 1.3}], "against_VASP": {"about": "How close VASP's PAW files can come. These are other runs than those above: r²SCAN without spin and with Fermi smearing of 0.3 eV, for the pair and its atoms, so that both codes treat spin and occupations alike. The values are free energies. VASP had its PBE-made files, a cubic box of 11 Å and the stated cutoff. Its error is against PySCF with all electrons, and includes those of its frozen cores, its overlapping spheres, its cutoff and its box, and that of PySCF's basis. The box's reached 3.5% in tests with Cs, at 3 eV. VASP's error is given as a percentage only where the all-electron repulsion is over 3 eV. A null is a run that didn't converge or finish, as VASP's may not where its spheres overlap far.", "values": [{"distance_Å": 1.0, "all_electrons_eV": 200.5, "VASP_eV": {"Y_sv and Zr_sv at 400 eV": 80.16, "Y_sv_GW and Zr_sv_GW at 900 eV": 202.3}, "error_in_%": {"Y_sv and Zr_sv at 400 eV": -60.0, "Y_sv_GW and Zr_sv_GW at 900 eV": 0.9}}, {"distance_Å": 1.1, "all_electrons_eV": 129.8, "VASP_eV": {"Y_sv and Zr_sv at 400 eV": 34.81, "Y_sv_GW and Zr_sv_GW at 900 eV": 132.2}, "error_in_%": {"Y_sv and Zr_sv at 400 eV": -73.2, "Y_sv_GW and Zr_sv_GW at 900 eV": 1.9}}, {"distance_Å": 1.2, "all_electrons_eV": 84.13, "VASP_eV": {"Y_sv and Zr_sv at 400 eV": 32.95, "Y_sv_GW and Zr_sv_GW at 900 eV": 85.51}, "error_in_%": {"Y_sv and Zr_sv at 400 eV": -60.8, "Y_sv_GW and Zr_sv_GW at 900 eV": 1.6}}, {"distance_Å": 1.3, "all_electrons_eV": 54.46, "VASP_eV": {"Y_sv and Zr_sv at 400 eV": 47.11, "Y_sv_GW and Zr_sv_GW at 900 eV": 54.93}, "error_in_%": {"Y_sv and Zr_sv at 400 eV": -13.5, "Y_sv_GW and Zr_sv_GW at 900 eV": 0.9}}, {"distance_Å": 1.4, "all_electrons_eV": 34.84, "VASP_eV": {"Y_sv and Zr_sv at 400 eV": 38.44, "Y_sv_GW and Zr_sv_GW at 900 eV": 34.84}, "error_in_%": {"Y_sv and Zr_sv at 400 eV": 10.3, "Y_sv_GW and Zr_sv_GW at 900 eV": 0.0}}, {"distance_Å": 1.5, "all_electrons_eV": 21.71, "VASP_eV": {"Y_sv and Zr_sv at 400 eV": 24.66, "Y_sv_GW and Zr_sv_GW at 900 eV": 21.54}, "error_in_%": {"Y_sv and Zr_sv at 400 eV": 13.6, "Y_sv_GW and Zr_sv_GW at 900 eV": -0.7}}, {"distance_Å": 1.6, "all_electrons_eV": 12.89, "VASP_eV": {"Y_sv and Zr_sv at 400 eV": 14.42, "Y_sv_GW and Zr_sv_GW at 900 eV": 12.7}, "error_in_%": {"Y_sv and Zr_sv at 400 eV": 11.9, "Y_sv_GW and Zr_sv_GW at 900 eV": -1.5}}, {"distance_Å": 1.8, "all_electrons_eV": 3.152, "VASP_eV": {"Y_sv and Zr_sv at 400 eV": 3.364, "Y_sv_GW and Zr_sv_GW at 900 eV": 3.03}, "error_in_%": {"Y_sv and Zr_sv at 400 eV": 6.7, "Y_sv_GW and Zr_sv_GW at 900 eV": -3.8}}, {"distance_Å": 2.0, "all_electrons_eV": -0.778, "VASP_eV": {"Y_sv and Zr_sv at 400 eV": -0.733, "Y_sv_GW and Zr_sv_GW at 900 eV": -0.846}}, {"distance_Å": 2.2, "all_electrons_eV": -2.128, "VASP_eV": {"Y_sv and Zr_sv at 400 eV": -2.116, "Y_sv_GW and Zr_sv_GW at 900 eV": -2.171}}]}, "notes_on_the_results": {"doubts": ["At 1.6 Å MP2 is over 1.5 eV and over 10% from CCSD(T), so its second order isn't enough there."]}, "run_times": ["a free atom's levels in PySCF, in r²SCAN and then Hartree–Fock, to choose its frozen core, 2 runs (1 atoms): 4 to 7 s each on 16 vCPUs (AMD EPYC).", "all-electron runs of a free atom in PySCF: a search of its configurations in r²SCAN, and then LDA, PBE0, ωB97M-V, Hartree–Fock, MP2 and CCSD(T), 2 runs (1 atoms): 101 to 171 s each on 16 vCPUs (AMD EPYC, Intel Xeon).", "all-electron runs of the pair at each distance in PySCF: a search of its configurations in r²SCAN, and then LDA, PBE0, ωB97M-V, Hartree–Fock, MP2 and CCSD(T) (2 atoms): 10,919 s on 32 vCPUs (AMD EPYC).", "a search of the pair's configurations, in all-electron Hartree–Fock in PySCF (2 atoms): 7,878 s on 16 vCPUs (Intel Xeon).", "all-electron runs of a free atom in PySCF, from each high-spin filling of its s and d orbitals: r²SCAN, LDA, PBE0, ωB97M-V, Hartree–Fock, MP2 and CCSD(T), 2 runs (1 atoms): 120 to 260 s each on 16 vCPUs (AMD EPYC).", "all-electron r²SCAN single points without spin in PySCF, of the pair and its atoms (2 atoms): 230 s on 16 vCPUs (AMD EPYC)."]}